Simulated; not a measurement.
{"formula": "Sr2Zn2As3", "space_group": "C2/m", "property": "lattice thermal conductivity", "of": {"temperature_K": 300}, "method": {"name": "the phonons' Boltzmann equation with three-phonon, four-phonon and isotope scattering, and wave-like tunnelling between branches, on forces from r²SCAN", "program": "The DFT code, phono3py 4.13 and FourPhonon 1.3, with our own scripts for the force constants", "known_error": "In our test of r²SCAN near 300 K on 44 crystals that are bonded in three dimensions, it lay typically 13% above single crystals' measured values and 50% above polycrystals', and one in ten was off by a factor of 2."}, "notes": ["The conductivity is a mean over directions, for the perfect lattice as it is at 0 K, whether or not that survives to this temperature.", "The force constants were fitted to the forces in 100 randomly displaced supercells, with Born charges found by perturbation theory with r²SCAN.", "The strongest bonds set the cubic forces' share, which says little of a loosely held atom.", "The carriers' medians are weighted by the heat that each mode carries, and that of the free path needn't be the product of the other two. These medians follow whichever modes still carry the heat, so more scattering can raise them.", "Branches are counted from the lowest at each wavevector.", "The phonons' mesh has 450 wavevectors, and a listed mode's share of the heat is that of all its equivalent wavevectors together. The modes nearest Γ also stand for the longer waves that the mesh misses, so their shares, and those of the lowest frequencies, depend on the mesh.", "Tunnelling between branches is in the conductivity, and is left out of the shares of the heat and of the medians.", "The grains' walls are taken to scatter every phonon. The values by axis within one grain have the bulk crystal's tunnelling.", "An element's sites are numbered in the order in which the structure lists them.", "Wavevectors q are in the reciprocal axes of the conventional cell."], "caution": "The crystal's structure or ground state is in some doubt; see the notes after the results.", "structure": {"cell": {"a": 16.28, "b": 4.28, "c": 11.967, "beta": 126.31}, "sites": [["Sr", "4i", 0.1069, 0, 0.4505], ["Sr", "4i", 0.2337, 0, 0.8369], ["Zn", "4i", 0.0879, 0, 0.1493], ["Zn", "4i", 0.4618, 0, 0.187], ["As", "4i", 0.109, 0, 0.9563], ["As", "4i", 0.3498, 0, 0.7059], ["As", "4i", 0.4252, 0, 0.3751]], "relaxed_in": "r²SCAN", "starting_structure": "a measured one from the Crystallography Open Database"}, "values": {"conductivity_W_per_m_K": 2.2, "conductivity_by_axis_W_per_m_K": {"a": 1.9, "b": 2.9, "c": 2.0}, "principal_conductivities_W_per_m_K": [1.8, 2.0, 2.9], "isotopically_pure_conductivity_W_per_m_K": 2.2, "conductivity_in_100_nm_grains_W_per_m_K": 1.7, "conductivity_by_axis_within_one_100_nm_grain_W_per_m_K": {"a": 1.4, "b": 2.2, "c": 1.5}, "frequency_below_which_heat_is_carried_in_100_nm_grains_cm-1": {"50%": 54, "90%": 119}, "percent_of_heat_by_the_lowest_three_branches_in_100_nm_grains": 61, "lattice_thermal_diffusivity_mm2_per_s": 1.3, "isochoric_heat_capacity_MJ_per_m3_K": 1.66, "heat_carriers": {"median_free_path_nm": 25, "median_speed_km_per_s": 2.3, "median_lifetime_ps": 11, "percent_of_heat_capacity_that_carries_half_the_heat": 0.84}, "frequency_below_which_heat_is_carried_cm-1": {"50%": 41, "90%": 109}, "percent_of_heat_by_frequency_cm-1": {"0 to 40": 47, "40 to 60": 22, "60 to 80": 12, "80 to 100": 7, "100 to 120": 5, "120 to 140": 4, "over 140": 3}, "percent_of_heat_by_branch": {"1": 25, "2": 21, "3": 25, "4": 3, "5": 4, "6": 2, "7 to 42": 20}, "modes_that_carry_the_most_heat": [{"branch": 3, "at": "q = (0, 1/15, 0)", "equivalent_wavevectors": 2, "frequency_cm-1": 23, "speed_km_per_s": 4.5, "lifetime_ps": 48, "percent_of_heat": 3.7}, {"branch": 3, "at": "q = (0, 0, 1/5)", "equivalent_wavevectors": 2, "frequency_cm-1": 30, "speed_km_per_s": 4.2, "lifetime_ps": 31, "percent_of_heat": 3.1}, {"branch": 3, "at": "q = (1/3, 1/15, −1/5)", "equivalent_wavevectors": 4, "frequency_cm-1": 38, "speed_km_per_s": 4.2, "lifetime_ps": 16, "percent_of_heat": 2.4}, {"branch": 1, "at": "q = (0, 1/15, 1/5)", "equivalent_wavevectors": 4, "frequency_cm-1": 20, "speed_km_per_s": 2.3, "lifetime_ps": 47, "percent_of_heat": 2.2}, {"branch": 3, "at": "q = (0, 1/15, 1/5)", "equivalent_wavevectors": 4, "frequency_cm-1": 39, "speed_km_per_s": 4.3, "lifetime_ps": 13, "percent_of_heat": 2.2}, {"branch": 3, "at": "q = (1/3, 0, 0)", "equivalent_wavevectors": 2, "frequency_cm-1": 36, "speed_km_per_s": 4.0, "lifetime_ps": 24, "percent_of_heat": 2.1}, {"branch": 3, "at": "q = (1/3, 0, −1/5)", "equivalent_wavevectors": 2, "frequency_cm-1": 33, "speed_km_per_s": 4.5, "lifetime_ps": 17, "percent_of_heat": 1.9}, {"branch": 3, "at": "q = (1/3, 1/15, 0)", "equivalent_wavevectors": 4, "frequency_cm-1": 41, "speed_km_per_s": 3.8, "lifetime_ps": 13, "percent_of_heat": 1.7}], "heat_capacity_weighted_anharmonic_linewidth_percent_of_frequency": 2.1, "cubic_forces_at_classical_thermal_displacements_percent_of_harmonic": 22, "four_phonon_percent_of_heat_carrying_phonons_scattering": 6, "tunnelling_percent_of_conductivity": 10}, "ground_state": {"method": "r²SCAN", "program": "dft", "energy_above_hull_meV_per_atom": 0, "magnetic_order": "none"}, "notes_on_the_results": {"notes": ["The direction of the lowest principal value lies 4° from the normal to b and c.", "The conductivity would be 6% higher without four-phonon scattering, and 1% lower in the relaxation-time approximation.", "Our own correction for the longest sound waves, which phono3py's mesh samples poorly, gives 13% of the conductivity.", "Tunnelling isn't calculated again for the mean values without four-phonon scattering, with one isotope of each element and in grains, but is held at 0.22 W/(m K).", "By the fitted force constants, the lowest optical mode at Γ is 63 cm⁻¹, moving the atoms mostly along b, with 50% of its kinetic energy on As (23% on As3 and 14% on As1), 27% on Sr (27% on Sr2) and 23% on Zn (19% on Zn1); and the lowest mode of the waves that double the cell, at q = (0, 0, 1/2), is 39 cm⁻¹, moving the atoms mostly along a, with 42% of its kinetic energy on Zn (25% on Zn1 and 17% on Zn2), 36% on As (20% on As1 and 12% on As2) and 22% on Sr (22% on Sr2). Under 40 cm⁻¹ the fit can be off by tens of cm⁻¹, and can hide a weak instability.", "A separate calculation of its harmonic spectrum, by frozen waves, found no imaginary mode at its own wavevectors.", "The remaining notes are on the crystal's structure and ground state.", "In r²SCAN, a gap as narrow as this crystal's is often half the real one, or less."]}, "run_times": {"this_property": ["Drawing of randomly displaced supercells: 1 s on 4 vCPUs (Intel Xeon).", "r²SCAN single point, 104 runs: from 24 s (42 atoms, 18 k-points) to 2.7 min (70 atoms, 32 k-points) on 16 vCPUs (AMD EPYC), summing to 1.7 h.", "r²SCAN DFPT permittivity and Born charges with their ground state (14 atoms, 120 k-points, further k-points of its own for the field's response): 4.2 min on 16 vCPUs (AMD EPYC).", "phono3py and FourPhonon, phonon Boltzmann transport with three-phonon scattering and randomly sampled four-phonon processes, after a fit of force constants to given forces (14 atoms, 450 three-phonon q-points): 3.5 min on 16 vCPUs (AMD EPYC).", "Together these used 30 vCPU-hours."]}}